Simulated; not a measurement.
{"material": "amorphous Sb₂₂Te₇₈", "nominal_atomic_percent": {"Sb": 22.0, "Te": 78.0}, "how_its_cells_were_made": "A learned potential (a NEP) cooled 6 melts of about 100 atoms (starting temperature 1200 K) at 0.7 to 6.3 K/ps, under 0.3 GPa, and another, PET-MAD, annealed them. VASP, in r²SCAN+rVV10 without spin, then relaxed each glass's atoms and volume at 0 K. The melts were cooled under a load, which was chosen to bring six trial glasses near their measured densities. So fast a quench leaves more disorder than a real glass has, and the composition may really crystallise or unmix.", "cell": "Number 1 of 6. One cell's values scatter about the glass's.", "atoms_in_the_cell": {"Sb": 22, "Te": 78}, "structure": {"method": "A learned potential's quench, last relaxed in r²SCAN+rVV10 by our DFT code.", "cubic_cell_side_angstrom": 15.254, "positions_angstrom": {"Sb": [[13.37, 9.11, 10.19], [5.41, 8.33, 9.35], [8.03, 3.06, 4.22], [9.17, 12.78, 3.64], [8.81, 12.26, 12.51], [0.31, 12.1, 8.13], [0.99, 14.75, 11.24], [7.5, 6.41, 6.23], [14.44, 8.14, 2.78], [0.54, 9.07, 13.76], [6.94, 15.15, 2.25], [6.3, 7.01, 0.17], [12.59, 3.38, 2.15], [7.29, 10.72, 6.52], [3.14, 0.08, 0.34], [11.92, 11.09, 6.44], [8.99, 1.21, 0.59], [9.26, 1.63, 7.95], [14.61, 1.28, 14.43], [5.61, 3.44, 14.34], [12.72, 6.69, 14.74], [9.53, 8.64, 9.33]], "Te": [[15.18, 12.5, 1.51], [15.15, 10.93, 11.72], [3.67, 5.95, 0.1], [2.2, 14.52, 8.47], [9.75, 14.25, 10.78], [5.82, 7.67, 3.03], [0.06, 2.12, 11.58], [6.38, 14.56, 8.79], [4.49, 12.67, 6.33], [7.1, 1.16, 13.22], [5.32, 8.37, 6.45], [1.19, 4.69, 4.26], [11.83, 4.91, 11.01], [1.87, 3.32, 8.17], [5.4, 12.55, 13.06], [7.67, 6.25, 9.05], [5.01, 1.9, 1.88], [14.21, 6.56, 12.37], [1.19, 7.34, 9.03], [14.88, 4.96, 8.39], [9.54, 12.9, 6.47], [2.38, 10.67, 6.52], [5.56, 4.2, 5.68], [14.77, 5.74, 1.25], [11.31, 10.88, 12.76], [10.45, 5.53, 2.98], [7.19, 10.76, 3.54], [10.04, 8.45, 13.17], [11.48, 11.31, 3.01], [13.4, 1.29, 9.13], [7.36, 0.49, 5.08], [13.48, 9.48, 0.1], [3.41, 6.04, 12.41], [13.08, 14.2, 2.64], [2.86, 9.96, 9.28], [3.59, 8.96, 12.35], [11.85, 6.48, 8.75], [5.72, 3.26, 10.3], [12.42, 6.33, 4.86], [10.61, 8.57, 2.57], [4.42, 5.28, 3.32], [8.9, 9.12, 0.39], [11.74, 0.66, 6.96], [9.57, 3.04, 10.37], [2.1, 14.49, 3.29], [12.35, 3.35, 14.51], [12.09, 14.25, 14.21], [0.82, 13.84, 14.18], [6.72, 5.58, 12.57], [4.26, 12.86, 9.61], [2.93, 1.43, 4.82], [9.59, 8.82, 6.47], [6.25, 12.82, 0.42], [9.62, 3.97, 6.38], [3.57, 2.97, 12.18], [10.52, 1.46, 3.04], [4.61, 0.0, 12.73], [9.47, 13.5, 15.11], [0.92, 7.28, 5.09], [13.82, 3.88, 5.14], [4.41, 12.71, 3.53], [11.43, 11.15, 9.3], [13.7, 13.93, 10.23], [5.06, 1.64, 8.14], [8.09, 4.28, 0.82], [14.3, 9.32, 7.47], [0.6, 1.32, 6.54], [5.65, 9.54, 14.13], [1.87, 2.57, 15.2], [0.24, 11.04, 4.15], [7.36, 10.66, 9.67], [9.3, 4.9, 13.6], [1.93, 9.09, 2.5], [3.53, 5.81, 9.38], [14.11, 13.14, 5.91], [2.19, 10.84, 0.29], [14.63, 1.21, 2.31], [10.96, 0.9, 12.47]]}}, "density": {"method": "The volume that VASP's r²SCAN+rVV10 gave after the learned potential's quench.", "known_error": "It was about 4% under the measured density in 32 chalcogenide glasses and films.", "g_per_cm3": 5.91}, "thermal_conductivity": {"method": "Calculated by the harmonic theory of Allen and Feldman, in r²SCAN+rVV10 without spin, by our plane-wave PAW DFT code. That relaxed the cell's atoms again at its volume, to 0.003 eV/Å, and found its force constants by perturbation theory, at 300 eV and Γ. They were interpolated to 4×4×4 wavevectors. The long-ranged forces of the Born charges are left out in this cell, where the filled and empty levels at that k-point, which may be a defect's, lie within 0.5 eV, and the levels there are smeared by 0.05 eV. A mode's diffusivity sums its couplings to the others by the heat flux, and we gave that sum's delta function a Gaussian's standard deviation of 0.26 meV, which is four spacings of the lower half of the modes. The modes have Bose–Einstein statistics, and the structure is frozen at every temperature. Anharmonicity, the long free paths of sound waves, any electrons' heat and a film's interfaces are left out.", "known_error": "It usually reads low, and it failed its check on changes. For about 35 chalcogenide glasses and films at room temperature, it gave a median of about 0.75 of the measured value, and 0.6 to 1.15 for eight in ten. Most bulk selenides read about 0.7, as did Ge₂Sb₂Te₅, the best-measured film, while one laboratory's films and two Te-rich glasses mostly read high. It followed the changes among bulk Ge–Ga–Se glasses, but among like tellurides it did worse than assuming none. Other temperatures are unchecked, and many such glasses soften or crystallise below 600 K.", "cautions": ["Some of these results are doubtful; see the notes after them."], "at_300_k_w_per_m_k": 0.161, "along_x_y_and_z_at_300_k_w_per_m_k": [0.149, 0.18, 0.154], "by_temperature_w_per_m_k": {"100 K": 0.151, "150 K": 0.157, "200 K": 0.159, "250 K": 0.16, "300 K": 0.161, "400 K": 0.161, "500 K": 0.162, "600 K": 0.162}, "notes_on_the_results": {"cautions": ["In this cell, some interpolated modes away from Γ are imaginary, and are left out."]}}, "notes_on_the_results": {"remarks": ["3 of the 6 melts showed Bragg peaks at first, and ended amorphous only when cooled again, faster."]}, "run_times": ["r²SCAN+rVV10 relaxation, perturbation theory and Allen–Feldman sums in our DFT code (100 atoms): 3,661 s on 16 vCPUs (AMD EPYC)."]}